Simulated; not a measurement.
{"formula": "Ca2PtB10", "space_group": "Pbam", "property": "optical response and colour of a metal", "method": {"name": "r²SCAN", "program": "dft", "known_error": "In our tests on 21 metals, its reflectance near 633 nm missed the measured one by 4 percentage points in the median, but by 19 to 28 in copper, TiN and AuAl₂, and in an earlier test by 38 in VN."}, "notes": ["The spectrum is that of independent particles, without local fields or spin–orbit coupling. The free electrons' damping isn't calculated, but taken as 0.1 eV. The transitions between bands are smeared by 0.1 eV, and their lifetimes, which would smooth peaks and dips, are left out.", "A reflectance is a flat surface's at normal incidence, and the colour is that of its mirror reflection in daylight. They and ε are means over polarisations. The film is free-standing and has that mean ε, and the sunlight is AM1.5G. The sphere is far smaller than the wavelength, and a value for a range is a mean over photon energy."], "caution": "Some of these results are doubtful; see the notes after them.", "values": {"unscreened_plasma_energy_of_free_electrons_eV": null, "polarisation_of_plasmon_and_onset": "none, as they are those of the mean ε", "lowest_plasmon_eV": null, "interband_onset_eV": null, "reflectance_percent": {"450 nm": 44, "550 nm": 41, "633 nm": 42, "650 nm": 42}, "permittivity_at_633_nm": {"ε1": 14, "ε2": 13}, "interband_ε2": {"0.5 eV": 3.2, "0.75 eV": 1.6, "1 eV": 1.3, "1.25 eV": 2.3, "1.5 eV": 6.9, "2 eV": 14, "3 eV": 10, "5 eV": 5.8}, "colour_CIELAB": {"L*": 71, "a*": 1, "b*": -2, "C*": 3}, "sunlight_absorbed_by_an_opaque_piece_percent": 61, "daylight_through_a_10_nm_film_percent": 30, "width_of_hyperbolic_range_eV": 0.0, "absorption_of_a_small_sphere_in_water_um2_per_um3": {"400 to 700 nm": 11, "700 to 1350 nm": 1.7}, "mean_interband_ε2_from_800_to_2500_nm": 2.6}, "structure": {"cell": {"a": 5.717, "b": 11.389, "c": 4.208}, "sites": [["Ca", "4g", 0.202, 0.3643, 0], ["Pt", "2b", 0, 0, 0.5], ["B", "4h", 0.0522, 0.193, 0.5], ["B", "4h", 0.1186, 0.544, 0.5], ["B", "4h", 0.1438, 0.6972, 0.5], ["B", "8i", 0.217, 0.1186, 0.2008]], "relaxed_in": "r²SCAN", "starting_structure": "a calculated one from the Alexandria database"}, "ground_state": {"method": "r²SCAN", "program": "dft", "energy_above_hull_meV_per_atom": 24, "magnetic_order": "none"}, "notes_on_the_results": {"notes": ["In this method it is a semimetal, whose few free carriers depend on how the Fermi level is smeared. Their plasma energy comes out about 1.2 eV (0.8 along a, 1.2 along b and 1.6 along c), which is too rough to count as a value, and the plasmon gets none either.", "Up to 8 eV, the mean ε₂ of the transitions between bands has local peaks of 15 at 2.6 eV and 7.6 at 6.4 eV. It is already over 1 at 0.3 eV, the lowest energy that is looked at, so no onset is given.", "At 633 nm, by axis, ε is 15 + 17i along a, 17 + 16i along b and 11 + 6.8i along c. Depending on the polarisation, it reflects 46% along a, 46% along b and 34% along c, a contrast of 12 points.", "The absorption of a small sphere of it in water has no strong, clear peak between 0.5 and 5 eV, but rises to 36 μm² per μm³ by 5 eV. The sphere's plasmon needs ε₁ near −3.5 and a small ε₂.", "From 6.78 eV to 7.27 eV, ε₁ is negative for one polarisation and positive for another, and that is the widest of several such stretches. But to count as hyperbolic it has to be larger in size than ε₂ in both, and no such range is 0.05 eV wide. Within that stretch it comes nearest at 6.88 eV, where ε is −0.22 + 6.8i along a, 0.38 + 6.1i along b and 2.2 + 6.3i along c."]}, "run_times": {"this_property": ["r²SCAN single point with independent-particle optics (26 atoms, 216 k-points, 190 bands, k·p interpolation between the k-points): 29 s on 16 vCPUs (AMD EPYC)."]}}